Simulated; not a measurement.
{"formula": "CsFeBr4", "space_group": "Pnma", "property": "band gap and magnetic moments under pressure", "method": {"name": "r²SCAN+U+rVV10 (U = 2.5 eV on Fe), from cells of slightly less and more volume with the shape and atoms relaxed, at 0 K", "program": "dft", "known_error": "In our tests of r²SCAN on nine mostly stiff crystals without moments, the gap's dE/d ln V was on average 1.0 eV from the measured one and its dE/dP 7 meV per GPa, though a soft crystal's error per GPa can be many times that, and those tests say nothing of a magnet's slopes."}, "notes": ["The remaining notes are on the crystal's structure and ground state.", "A real form can lie above another if it is made at high pressure or temperature. DFT can also misrank two forms, as r²SCAN puts rutile above anatase, and hcp Co above bcc.", "In our tests on five chlorides and bromides, the gap in r²SCAN with a U was up to 1.5 eV too narrow.", "r²SCAN+U+rVV10 can choose the wrong magnetic order, or give one to a crystal that really has none."], "caution": "Some of these results are doubtful; see the notes after them.", "values": {"gap_slope_with_pressure_meV_per_GPa": -62.2, "gap_slope_with_log_volume_eV": 0.72, "least_direct_gap_slope_with_log_volume_eV": 0.96, "log_moment_slope_with_log_volume": 0.05, "hydrostatic_bulk_modulus_GPa": 11.6}, "structure": {"cell": {"a": 12.092, "b": 7.429, "c": 9.785}, "sites": [["Cs", "4c", 0.1803, 0.25, 0.1784], ["Fe", "4c", 0.0726, 0.25, 0.6918], ["Br", "4c", 0.2345, 0.25, 0.5592], ["Br", "4c", 0.4089, 0.25, 0.9361], ["Br", "8d", 0.0815, -0.002, 0.8369]], "relaxed_in": "r²SCAN+U+rVV10 (U = 2.5 eV on Fe)", "starting_structure": "a measured one from the Crystallography Open Database"}, "ground_state": {"method": "r²SCAN+U+rVV10", "program": "dft", "energy_above_hull_meV_per_atom": 11, "band_gap_eV": 2.21, "magnetic_order": "antiferromagnetic"}, "notes_on_the_results": {"notes": ["With 2% less and more volume (steps of 0.02 in ln V), and the shape and atoms relaxed, in the same magnetic order, the pressure changes by +0.25 and −0.22 GPa, which is a bulk modulus of 11.6 GPa. Each 1% of volume changes a by 0.35%, b by 0.26% and c by 0.40%.", "The r²SCAN+U+rVV10 gap changes by −14 meV when squeezed and by +14 meV when stretched, so dE/d ln V is 0.72 eV and dE/dP is −62.2 meV per GPa.", "The least direct gap changes by −20 meV when squeezed and by +19 meV when stretched, so its dE/d ln V is 0.96 eV and its dE/dP is −83.1 meV per GPa.", "The integral of the spin density's size, which is 0.83 μB per atom, changes by −0.11% when squeezed and by +0.10% when stretched, so d ln m/d ln V is 0.05.", "Its elastic constants didn't settle whether the structure is mechanically stable, and these results are for it with its symmetry kept.", "A slope of under 1 eV in the volume is within the method's error, so even its sign is unsure.", "The remaining notes are on the crystal's structure and ground state.", "Another structure of this formula, one built by analogy with a form of CsFeI₄, in space group P2_1/c, lies 10 meV per atom below the crystal."]}, "run_times": {"this_property": ["r²SCAN+U+rVV10 relaxation in a fixed cell, 8 runs (24 atoms, 54 k-points, spin-polarised): from 45 s (1 step) to 1.9 min (5 steps) on 16 vCPUs (AMD EPYC), summing to 11 min.", "r²SCAN+U+rVV10 single point with band energies, 3 runs (24 atoms, 54 k-points, bands at 21 k-points, spin-polarised): 52 to 56 s each on 16 vCPUs (AMD EPYC), summing to 2.7 min.", "Together these used 3.7 vCPU-hours."]}}